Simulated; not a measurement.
{"formula": "CaGaIO6", "space_group": "P-31c", "property": "spin–orbit splittings at the band edges", "method": {"name": "r²SCAN with spin–orbit coupling", "program": "dft", "known_error": "In our tests on 11 semiconductors with no atom heavier than tellurium, r²SCAN's split-off energies were typically 5% under the measured ones (in Carrier and Wei, arXiv:cond-mat/0403409), while its gaps are usually too narrow, and its spin splittings have had only one test against measurement (Sakano et al., arXiv:1205.3005)."}, "notes": ["The bands, and so the gap, were made self-consistent with spin–orbit coupling, with no atom moved.", "The crystal has an inversion, which with time reversal keeps every level twofold, so no band's spins are split.", "Coordinates of k are in the reciprocal axes of the conventional cell.", "The remaining notes are on the crystal's structure and ground state.", "The gap in r²SCAN is typically 20 to 30% too narrow, by our tests."], "structure": {"cell": {"a": 5.095, "c": 10.083}, "sites": [["Ca", "2b", 0, 0, 0], ["Ga", "2c", "1/3", "2/3", 0.25], ["I", "2d", "2/3", "1/3", 0.25], ["O", "12i", 0.0146, 0.3779, 0.6444]], "relaxed_in": "r²SCAN", "starting_structure": "a calculated one from the Alexandria database"}, "values": {"r²SCAN_gap_without_the_coupling_eV": 3.5, "r²SCAN_gap_with_the_coupling_eV": 3.51, "valence_top_at": "near k = (0.33, 0.33, 0.46)", "conduction_bottom_at": "Γ", "valence_spin_splitting_meV": 0, "valence_spin_splitting_coefficient_α_eV_Å": 0, "conduction_spin_splitting_meV": 0, "conduction_spin_splitting_coefficient_α_eV_Å": 0}, "ground_state": {"method": "r²SCAN", "program": "dft", "energy_above_hull_meV_per_atom": 0, "magnetic_order": "none"}, "notes_on_the_results": {"notes": ["Without the coupling, neither edge is a threefold level that lies clear of the other bands, so no split-off energy is given."]}, "run_times": {"this_property": ["r²SCAN+SOC single point with band energies (18 atoms, 48 k-points, with a search for the band edges over many further k-points): 28 s on 16 vCPUs (Intel Xeon)."]}}